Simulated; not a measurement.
{"formula": "ScZrNiRu", "space_group": "Pmmm", "property": "orbital make-up of the electronic states", "method": {"name": "r²SCAN, with Löwdin's projections of the states", "program": "our DFT code", "known_error": "In our tests on 61 crystals, our DFT code and VASP agreed within 0.05 eV on a centre and 1 point on a share nine times in ten, but another choice of orbitals often changes a share by 10 to 60% of itself, and typically moves a centre by 0.1 eV, or by 0.3 for an early metal's d and 0.7 for a metal's p."}, "notes": ["Our DFT code projects the states on free atoms' orbitals, made orthogonal by Löwdin's method, and our own script averages over energy, so counts and shares are approximate.", "A shell's centre is the mean energy of the middle 80% of its filled states, over all its element's atoms, and its marks are the means around their 10% and 90% points. Its count includes its share of the bonds, so a formally empty shell has one too.", "Energies are from the Fermi level, and states are counted down to −12 eV, or −17 for Sc 3d and Zr 4d. A shell may have gaps between its marks, so its centre is a mean and needn't be a level. Weight in a distant band can pull a mark far out, and the centre too.", "Densities of states are of both spins, and are converged to about 5%, except beside narrow peaks and in dips. Those at the Fermi level are averaged over about 0.1 eV, so beside a steep edge they take in its tail.", "The rest of the states lies in shells that aren't named, such as most elements' outer s, or in no orbital, as between the atoms. Most metals' empty p shells aren't projected on, so their neighbours' counts and shares take in part of that weight.", "The d shell of Sc is wide enough to take in part of the neighbours' states, so its weight in the filled states and at the Fermi level can be too high."], "structure": {"cell": {"a": 3.225, "b": 4.496, "c": 4.537}, "sites": [["Sc", "1a", 0, 0, 0], ["Zr", "1g", 0, 0.5, 0.5], ["Ni", "1f", 0.5, 0.5, 0], ["Ru", "1d", 0.5, 0, 0.5]], "relaxed_in": "r²SCAN", "starting_structure": "a calculated one from the Alexandria database"}, "values": {"filled_shells": {"Sc 3d": {"electrons_per_atom": 1.8, "centre_eV": -2.32, "lower_mark_eV": -3.9, "upper_mark_eV": -0.6}, "Zr 4d": {"electrons_per_atom": 3.0, "centre_eV": -2.72, "lower_mark_eV": -4.2, "upper_mark_eV": -0.8}, "Ni 3d": {"electrons_per_atom": 8.8, "centre_eV": -2.17, "lower_mark_eV": -3.1, "upper_mark_eV": -1.2}, "Ru 4d": {"electrons_per_atom": 7.5, "centre_eV": -2.53, "lower_mark_eV": -3.8, "upper_mark_eV": -1.3}}, "states_at_the_fermi_level_per_eV_per_atom": 0.65, "mean_states_per_eV_per_atom_in_ranges_from_the_fermi_level": {"−1.5 to 0 eV": 0.64, "−0.3 to 0 eV": 0.66, "0 to 0.3 eV": 0.69, "0 to 1.5 eV": 0.79}, "shares_at_the_fermi_level_percent": {"Ni 3d": 29, "Zr 4d": 25, "Sc 3d": 16, "Ru 4d": 12, "the rest": 17}, "states_at_the_fermi_level_per_eV_per_atom_of_its_element": {"Sc 3d": 0.43, "Zr 4d": 0.66, "Ni 3d": 0.74, "Ru 4d": 0.32}}, "ground_state": {"method": "r²SCAN", "program": "our DFT code", "energy_above_hull_meV_per_atom": 53, "magnetic_order": "none"}, "notes_on_the_results": {"notes": ["Within 1.5 eV of the Fermi level the density of states, per eV and atom and averaged over about 0.1 eV, is highest (1.62) at the lower end of that range. Within 1.5 eV of the Fermi level it is lowest (0.34) at −0.60 eV."]}, "run_times": {"this_property": ["Our DFT code, r²SCAN single point with density of states (4 atoms, 704 k-points, 4,500-point k-mesh for the density of states): 29 s on 4 vCPUs (AMD EPYC)."]}}